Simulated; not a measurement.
{"formula": "K2GeF6", "space_group": "P-3m1", "property": "point defect", "of": {"defect": "interstitial F"}, "method": {"name": "HSE06 supercell at one k-point, with the atoms held where r²SCAN left them after a search in PBEsol, and corrected for its size", "program": "VASP 6.6.1, with our DFT code for the band gap and the permittivities, and pydefect 0.10.1 for the correction"}, "notes": ["Charges from +1 to −1 were calculated, in a supercell of 54 atoms whose images lie 9.7 Å apart. There, at one mean-value k-point, away from Γ, VASP relaxed nine defect structures with PBEsol, and then, with r²SCAN, the best at each charge that the defect held. A relaxation stops, often at its first step in the second functional, once it is predicted to gain under 4 meV more in the first or 8 meV in the second, and that gain is counted. One that runs out of steps may have up to 50 meV left. The size correction (after Kumagai and Oba) uses a static permittivity of 5.7 to 7.5 by axis.", "Each charge's spin was chosen at a k-point that splits degenerate levels, and in PBEsol unless another came close there, so a higher one may be the true one. Only its likeliest places were calculated, so a lower one may have been missed. Only the nearest neighbours are listed, so longer bonds may be left out.", "The remaining notes are on the crystal's structure and ground state.", "The gap of a halide in r²SCAN is typically 25 to 35% too narrow, by our tests."], "caution": "Some of these results are doubtful; see the notes after them.", "structure": {"cell": {"a": 5.61, "c": 4.614}, "sites": [["K", "2d", "1/3", "2/3", 0.2991], ["Ge", "1a", 0, 0, 0], ["F", "6i", 0.1539, 0.8461, 0.7805]], "relaxed_in": "r²SCAN", "starting_structure": "a measured one from the Crystallography Open Database"}, "values": {"host_band_gap_eV": 8.74, "stable_charges": [1, 0, -1], "transition_levels": [{"charges": "+1/0", "above_valence_band_eV": 1.14, "below_conduction_band_eV": 7.61}, {"charges": "0/-1", "above_valence_band_eV": 4.13, "below_conduction_band_eV": 4.61}]}, "ground_state": {"method": "r²SCAN", "program": "our DFT code", "energy_above_hull_meV_per_atom": 0, "magnetic_order": "none"}, "notes_on_the_results": {"notes": ["VASP then ran HSE06 on three of the defect's structures and on the perfect cell, with the atoms held. Those are the states that were stable in r²SCAN or might become so, and the hybrid hasn't tested any other charge. The valence-band top is the perfect cell's highest level, moved by r²SCAN's step from its k-point to the true top, and the gap of 8.7 eV is HSE06's by our DFT code.", "As the Fermi level rises through the gap, the defect's charge goes from +1 to 0, then −1. (+1/0) lies 1.14 eV above the valence-band top and 7.61 eV below the conduction-band bottom. (0/−1) lies 4.13 eV above the valence-band top and 4.61 eV below the conduction-band bottom.", "Counting from the valence-band top, the study from r²SCAN's energies, in the same gap, has (+1/0) at 1.48 eV; (0/−1) at 4.20 eV.", "At a charge of −1, it has 1 Ge at 1.89 Å, 2 F at 2.22 Å and 1 K at 2.50 Å, and 2 F atoms have moved 0.6 to 0.7 Å away from it. At a charge of 0, with one unpaired electron and 70% of the atoms' spin on one F, it has 2 F at 2.02 Å. At a charge of +1, it has 2 F at 1.70 to 1.73 Å.", "At a charge of +1, HSE06 leaves a force of 1.0 eV/Å, net of any in the perfect cell, on an atom, so that state might gain up to some tenths of an eV by relaxing.", "In the study in r²SCAN, the last hole at a charge of +1 is bound hardly more deeply, if at all, than one that traps itself in the perfect crystal, which gains 1.75 eV with its self-interaction avoided. So it may belong or pass to the host, and that charge may not be stable. HSE06 often makes so wide a gap too narrow, by a few tenths of an eV or, in the widest, by over 2 eV, so levels may lie further from one edge or both than is given, and one just inside the true gap may be missed."], "on_the_method": {"known_error": "This sort of defect wasn't checked systematically, but donors' levels deeper than 0.1 eV were 0.3 eV from measured ones on average, and anion vacancies' 0.5 eV."}}, "run_times": {"this_property": ["Our DFT code, r²SCAN single point (9 atoms, 80 k-points): 5 s on 4 vCPUs (AMD EPYC).", "Our DFT code, HSE06 single point with band energies (9 atoms, 48 k-points, bands at 2 k-points): 18 s on 16 vCPUs (AMD EPYC).", "Our DFT code, r²SCAN single point with band energies (9 atoms, 175 k-points, bands at 4 k-points): 7 s on 4 vCPUs (AMD EPYC).", "Our DFT code, r²SCAN DFPT Γ-point phonons, permittivity and Born charges with their ground state (9 atoms, 80 k-points, further k-points of its own for the field's response): 13 s on 16 vCPUs (AMD EPYC).", "pydefect, finite-size charge corrections, 11 runs: 2 s each on 4 vCPUs, summing to 22 s.", "Its runs, timed or not, include those on the perfect crystal, and the semilocal search for the defect's structures."]}}